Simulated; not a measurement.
{"formula": "RhRuF6", "space_group": "R-3", "property": "band gap and magnetic moments under pressure", "method": {"name": "r²SCAN, from cells of slightly less and more volume with the shape and atoms relaxed, at 0 K", "program": "dft", "known_error": "In our tests of r²SCAN on nine mostly stiff crystals without moments, the gap's dE/d ln V was on average 1.0 eV from the measured one and its dE/dP 7 meV per GPa, though a soft crystal's error per GPa can be many times that, and those tests say nothing of a magnet's slopes."}, "notes": ["The remaining notes are on the crystal's structure and ground state.", "r²SCAN can choose the wrong magnetic order, or give one to a crystal that really has none."], "caution": "Some of these results are doubtful; see the notes after them.", "values": {"gap_slope_with_pressure_meV_per_GPa": -4.3, "gap_slope_with_log_volume_eV": 0.25, "least_direct_gap_slope_with_log_volume_eV": 0.19, "log_moment_slope_with_log_volume": 0.35, "hydrostatic_bulk_modulus_GPa": 58.9}, "structure": {"cell": {"a": 4.935, "c": 13.653}, "sites": [["Rh", "3a", 0, 0, 0], ["Ru", "3b", 0, 0, 0.5], ["F", "18f", 0.0048, 0.3414, 0.2508]], "relaxed_in": "r²SCAN", "starting_structure": "a calculated one from the Open Quantum Materials Database"}, "ground_state": {"method": "r²SCAN", "program": "dft", "energy_above_hull_meV_per_atom": 0, "band_gap_eV": 0.77, "magnetic_order": "antiferromagnetic", "kind_of_order_is_decided_in_this_method": false}, "notes_on_the_results": {"notes": ["With 2% less and more volume (steps of 0.02 in ln V), and the shape and atoms relaxed, in the same magnetic order, the pressure changes by +1.27 and −1.08 GPa, which is a bulk modulus of 58.9 GPa. Each 1% of volume changes a by 0.45% and c by 0.10%.", "The r²SCAN gap changes by −5 meV when squeezed and by +5 meV when stretched, so dE/d ln V is 0.25 eV and dE/dP is −4.3 meV per GPa.", "The least direct gap changes by −4 meV when squeezed and by +4 meV when stretched, so its dE/d ln V is 0.19 eV and its dE/dP is −3.3 meV per GPa.", "The integral of the spin density's size, which is 0.15 μB per atom, changes by −0.68% when squeezed and by +0.72% when stretched, so d ln m/d ln V is 0.35.", "A slope of under 1 eV in the volume is within the method's error, so even its sign is unsure.", "The remaining notes are on the crystal's structure and ground state.", "The magnetic order is undecided, since the lowest states are too close to rank with confidence.", "Without a U, the gap in r²SCAN of a compound with moments on an open d shell can be several times too narrow.", "The ground state leaves out spin–orbit coupling, which is strong on Ru, and can change or remove the moments, and with them the order and any gap."]}, "run_times": {"this_property": ["r²SCAN relaxation in a fixed cell, 11 runs (16 atoms, 200 k-points, spin-polarised): from 23 s (3 steps) to 56 s (4 steps) on 16 vCPUs (AMD EPYC), summing to 6.5 min.", "r²SCAN single point with band energies, 3 runs (16 atoms, 200 k-points, bands at 74 k-points, spin-polarised): 17 to 20 s each on 16 vCPUs (AMD EPYC), summing to 55 s.", "Together these used 2.0 vCPU-hours."]}}